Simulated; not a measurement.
{"material": "A free film of rutile (P4₂/mnm) TiO2 with (101) faces, 4 layers of cations thick, at its crystal's own lattice, bare", "series": ["A free film of rutile (P4₂/mnm) TiO2 with (101) faces, at its crystal's own lattice, bare. What changes is the thickness.", "A free film of a compound in the phase rutile (P4₂/mnm) with (101) faces, 4 layers of cations thick, at its crystal's own lattice, bare. What changes is the compound."], "method": "Plane-wave PAW DFT in VASP 6.6.1, with static nuclei and a 600 eV cutoff, on a neutral periodic film of Ti8O16 with 14 Å of vacuum and a dipole correction. It was cut from the crystal's r²SCAN+rVV10 structure (indexed on a cell of 4.584, 4.584 and 2.951 Å at 90.0°, 90.0° and 90.0°), with a face of 4.584 × 5.451 Å at 90.0°. Energies are on a 2×2 k-mesh that is shifted off Γ. Levels are on a 4×2 one with Γ, which can miss a band's edge, and so are HSE06's energies, as differences from r²SCAN+rVV10's. One-shot HSE06 is HSE06's energy and levels on r²SCAN+rVV10's orbitals, without self-consistency. There is no vibrational energy, substrate or electrode. The learned potential PET-MAD, with an electrostatic term of ours, relaxed 173 arrangements of a face on 1 cut between the layers of cations, with the inside held, and then 22 whole films. It also relaxed 3 starts made from the forms that like films take at another thickness or strain, in a smaller cell or in a like compound. With steps from PET-MAD, r²SCAN+rVV10 relaxed 1 structure. No larger cell was searched, and no other phase unless this film or a like one fell into it. Every atom was free, with no symmetry. The other functionals' values are single points on that structure and on its crystal's. By our own marks, a film keeps its phase if at most a twentieth of its middle layers' bonds break, as few are new, and as vectors they lie within 0.35 Å of the crystal's on average. A bond that moves by over 1.2 Å counts as broken.", "known_errors": ["r²SCAN+rVV10's bare surface energies, as means over Wulff shapes, against 17 measured on oxides, nearly all by calorimetry on powders: 28% off on average (our mark is 25%), and 7 are too large in size; the changes between them are 79% off (mark 50%), and 37 of 49 go the right way. This missed our marks. The measurements disagree too: monoclinic ZrO2 has 3.45 J/m² by its heat of solution (Radha et al., 2009), and 1.93 by that of adsorbing water (Drazin and Castro, 2015).", "r²SCAN+rVV10's shifts of the outer atoms, against 18 from diffraction on TiO2, Al2O3, MgO and ZnO: 64% off on average (our mark is 40%), and 12 are too large in size; 16 of 18 have the right sign. This missed our marks.", "The crystals' ionisation energies in HSE06, one-shot or self-consistent, against 9 from photoemission on oxides and GaN: 7% off on average (our mark is 10%), and 3 are too large in size; the changes between them are 71% off (mark 50%), and 24 of 27 go the right way. This missed our marks.", "A search with twice the effort, from another seed, found a lower form, by over 0.02 J/m², in 0 of 40 bare films that keep their phase. The largest gain was 0.00 J/m², or 0% of their mean surface energy.", "The records give the forms so found, but a film with no such start may have missed as much.", "In PBEsol, Quantum ESPRESSO's energies for each area differ from VASP's by 1.1% on average, in 82 of our bare films.", "On average over the 83 of our bare TiO2 films that had both, one-shot HSE06 differs from self-consistent HSE06 by 1.2% in the energy for each area, -0.04 eV (-0.4%) in the ionisation energy and +0.40 eV (+10.1%) in the gap.", "All these functionals put the anatase, brookite and α-PbO₂-type crystals under rutile, but calorimetry has the first two 27 and 7 meV per cation over it (Ranade et al., 2002), so comparisons of TiO2's phases are biased against rutile."], "thickness_at_the_crystal's_density_nm": 0.99, "r²SCAN+rVV10_phase": "Of the 36 bonds that its middle has as cut, it has broken 0, and it has made 0 new. As vectors they lie 0.21 Å from the crystal's. The coordination there is 5.7. So it keeps its phase.", "energies": {"about": "The film's energy over that of its crystal, for the area of its two faces, so it's their mean.", "surface_energy_J_per_m2": {"r²SCAN+rVV10": 1.434, "r²SCAN": 1.213, "PBEsol": 1.103, "LDA": 1.338, "one-shot HSE06": 1.077, "HSE06": 1.089, "spread_as_percent_of_the_main_value": 25}, "the_compound's_usual_phase": "rutile (P4₂/mnm)", "the_film's_energy_over_that_phase's_crystal_meV_per_cation": {"r²SCAN+rVV10": 559.2, "r²SCAN": 473.0, "PBEsol": 429.9, "LDA": 521.9, "one-shot HSE06": 420.0, "HSE06": 424.8}}, "r²SCAN+rVV10_stress": {"about": "The film's stress beyond its crystal's, as the mean of its two faces. It's positive where a face would shrink, and x is along the cell's first axis.", "surface_stress_N_per_m": {"xx": 0.29, "yy": 0.21, "xy": -0.03}}, "levels_eV": {"the_top's_vacuum_over_the_bottom's": {"r²SCAN+rVV10": 0.0, "r²SCAN": 0.0, "PBEsol": 0.0, "LDA": 0.0, "HSE06": 0.0}, "about_the_edges": "Against the vacuum beside each face. The film's own edges are its last filled and first empty levels, wherever in the film they lie. The crystal's edges are those of the bulk, placed by the mean potential at the middle layers' cations, so they leave out surface states and confinement.", "the_film's_own_edges": {"r²SCAN+rVV10": {"top": {"ionisation_energy": 7.03, "electron_affinity": 4.51}, "bottom": {"ionisation_energy": 7.03, "electron_affinity": 4.51}, "gap": 2.51}, "one-shot HSE06": {"top": {"ionisation_energy": 7.73, "electron_affinity": 3.59}, "bottom": {"ionisation_energy": 7.73, "electron_affinity": 3.59}, "gap": 4.14}, "HSE06": {"top": {"ionisation_energy": 7.75, "electron_affinity": 4.03}, "bottom": {"ionisation_energy": 7.75, "electron_affinity": 4.03}, "gap": 3.72}}, "the_crystal's_edges": {"r²SCAN+rVV10": {"top": {"ionisation_energy": 6.89, "electron_affinity": 4.69}, "bottom": {"ionisation_energy": 6.89, "electron_affinity": 4.69}, "gap": 2.2}, "one-shot HSE06": {"top": {"ionisation_energy": 7.57, "electron_affinity": 3.77}, "bottom": {"ionisation_energy": 7.57, "electron_affinity": 3.77}, "gap": 3.81}, "HSE06": {"top": {"ionisation_energy": 7.59, "electron_affinity": 4.22}, "bottom": {"ionisation_energy": 7.59, "electron_affinity": 4.22}, "gap": 3.38}}}, "r²SCAN+rVV10_structure": {"about": "Coordinations are Hoppe's effective ones, with their weighted bond lengths. An anion's charge is Bader's, with its hydrogens'. A face's anions are those down to 1.2 Å under its outer layer of cations.", "space_group_within_0.05_A": "P2_1/c", "its_cut_leaves_two_like_faces": true, "the_crystal": {"coordination": 6.0, "bond_A": 1.954, "bader_charge_e": 2.37, "anions": ["4 O on 3 cations at 1.95 Å, -1.18 e"]}, "layers_of_cations_from_the_top": {"coordination": [4.3, 5.7, 5.7, 4.3], "bond_A": [1.874, 1.94, 1.94, 1.874], "bader_charge_e": [2.29, 2.35, 2.35, 2.29]}, "spacings_between_them_A": [2.339, 2.594, 2.339], "their_changes_from_the_crystal's_percent": [-5.7, 4.6, -5.7], "each_face's_anions_and_any_foreign_ones_inside": {"top": ["2 O on 2 cations at 1.83 Å, -1.10 e", "2 O on 3 cations at 2.01 Å, -1.21 e"], "bottom": ["2 O on 2 cations at 1.83 Å, -1.10 e", "2 O on 3 cations at 2.01 Å, -1.21 e"]}, "cell_A": [[4.584, 0.0, 0.0], [0.0, 5.451, 0.0], [0.0, 0.0, 22.9]], "fractional_positions": {"O": "0.2926 0.1228 0.6940; 0.2147 0.6229 0.6939; 0.7013 0.5539 0.6309; 0.8060 0.0539 0.6309; 0.2035 0.3322 0.5855; 0.3046 0.8324 0.5854; 0.8112 0.7588 0.5208; 0.6968 0.2589 0.5207; 0.3110 0.5427 0.4793; 0.1965 0.0429 0.4792; 0.7032 0.9692 0.4146; 0.8044 0.4694 0.4145; 0.2018 0.7477 0.3691; 0.3065 0.2477 0.3691; 0.7932 0.1787 0.3062; 0.7152 0.6788 0.3060", "Ti": "0.0567 0.3564 0.6588; 0.4508 0.8567 0.6588; 0.5388 0.5378 0.5567; 0.9689 0.0380 0.5566; 0.0389 0.7637 0.4434; 0.4690 0.2639 0.4433; 0.5570 0.9449 0.3412; 0.9511 0.4452 0.3412"}}, "run_times": ["a crystal's r²SCAN+rVV10 relaxation in VASP, with steps from PET-MAD, 2 runs (6 atoms): 218 to 370 s each on 8 vCPUs (AMD EPYC, Intel Xeon).", "a search of the faces with the learned potential PET-MAD, 2 runs (24 atoms): 90 to 197 s each on 16 vCPUs (AMD EPYC, Intel Xeon).", "a film's r²SCAN+rVV10 relaxation in VASP, with steps from PET-MAD (24 atoms): 390 s on 16 vCPUs (AMD EPYC).", "relaxations with the learned potential PET-MAD (24 atoms): 33 s on 8 vCPUs (Intel Xeon).", "a film's single points in VASP, in r²SCAN+rVV10, r²SCAN, PBEsol and the LDA, with Bader's charges by critic2 (24 atoms): 354 s on 16 vCPUs (AMD EPYC).", "a film's one-shot HSE06 single point in VASP, after one in r²SCAN+rVV10 (24 atoms): 476 s on 16 vCPUs (Intel Xeon).", "a film's HSE06 single point in VASP, after one in r²SCAN+rVV10 (24 atoms): 2,398 s on 32 vCPUs (AMD EPYC).", "a crystal's single points in VASP, in r²SCAN+rVV10, r²SCAN, PBEsol and the LDA, with Bader's charges by critic2, 2 runs (6 atoms): 161 to 170 s each on 8 vCPUs (AMD EPYC).", "a crystal's one-shot HSE06 single point in VASP, after one in r²SCAN+rVV10, 2 runs (6 atoms): 209 to 351 s each on 8 vCPUs (AMD EPYC).", "a crystal's HSE06 single point in VASP, after one in r²SCAN+rVV10 (6 atoms): 2,402 s on 16 vCPUs (AMD EPYC).", "a crystal's HSE06 single point in VASP, after one in r²SCAN+rVV10 (6 atoms): 2,179 s on 32 vCPUs (AMD EPYC).", "a crystal's r²SCAN+rVV10 relaxation in VASP, with steps from PET-MAD, 2 runs (12 to 24 atoms): 394 to 976 s each on 16 vCPUs (AMD EPYC, Intel Xeon)."]}